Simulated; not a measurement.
{"fragment": "PF", "formula": "PF", "face": "IrAl(110)", "about": "Part of a network of reactions for the thermal atomic layer deposition of IrAl on itself. The slab was cut from the crystal at rev-vdW-DF2's lattice (a = 3.006 Å), and is 6.5 Å thick, with its lowest 50% of atoms held and Al and Ir outermost. In rev-vdW-DF2 it had the lowest surface energy, by only 1 to 3%, of 8 endings of 5 low-index faces that aren't polar, each in its smallest cell, at chemical potentials midway between those of the film's equilibria with its two neighbouring solids. In rev-vdW-DF2's tests of this slab with Cl, CO and an adatom, a finer k-mesh than the energies' moved an energy of adsorption by up to 0.04 eV (2.2%), a wider cell (where the site was the same) by 0.02 eV (1.0%), and more held layers by 0.08 eV (4.1%), where the percentages are of those energies' mean size.", "method": "Plane-wave PAW DFT. rev-vdW-DF2 made the structures and vibrations, from starts that learned potentials proposed, and r²SCAN+rVV10, optB88-vdW and RPBE are single points on those structures. optB88-vdW is close kin to rev-vdW-DF2, so their agreement shows little, and RPBE has no dispersion, so it binds large fragments too weakly. A star marks what is adsorbed. Each fragment is alone in its cell on a clean face, where a film that grows is crowded and rough. Energies are electronic, with no zero-point energy unless they say so. The slab is Al32Ir32, with its lowest 32 atoms held, in a cell of 1.02 nm² by 22.5 Å, with a dipole correction. Its k-mesh is 2×2 shifted for structures and 3×3 for energies, which are extrapolated from a Gaussian smearing of 0.2 eV. Each energy had a search for lower electronic states. rev-vdW-DF2's also tested for a magnet, and the other methods have spin only where it found one. Free molecules and solids were relaxed in rev-vdW-DF2 too, in cells and meshes of their own, and each method has one cutoff for them and the slab. Atoms count as bonded within 1.22 times the sum of their covalent radii plus 0.1 Å, and hollows of different stacking aren't told apart. Wavenumbers are with the slab held still, so by the reduced mass the stretch of a bond to one of its atoms is too low, by up to about half where that atom is much the lighter.", "search": "The learned potential PET-MAD relaxed 40 starts, which were made by docking it at random sites. It then tried 16 changes to the lowest. Another learned potential relaxed 48 more starts. DFT relaxed 3 of the proposed structures.", "known_errors": ["Against 9 binding energies of H, O and small molecules on Ru, Rh and Ir, derived from measurements, the mean absolute error was 0.33 eV (29% of the mean size) in rev-vdW-DF2, 0.49 (43%) in r²SCAN+rVV10, 0.33 (29%) in optB88-vdW and 0.29 (25%) in RPBE. In rev-vdW-DF2, all of them were too strong. RPBE's error is mostly that of NH₃ and two alkanes, which it binds too weakly or not at all. In rev-vdW-DF2, 7 differences between them of over 0.2 eV (0.61 on average) were 25% off, and 100% had the right sign. So rev-vdW-DF2 missed our pass mark (0.2 eV and 25%, with differences under 50% off and 85% right in sign). Trends between faces are barely tested. No measured case had a halogen, a precursor or a large ligand, or was on Mo or a compound.", "A random 75 early fragments were searched again, about three times as hard and from another seed. In rev-vdW-DF2 that found a state over 0.1 eV lower (3% of a mean formation energy) in 6 of them, by at most 0.8 eV. The larger ones among them had had about 50 to 65 starts on PET-MAD, where later ones have 112."], "first_starts_that_became_something_else_on_PET-MAD": {"F* + P*": 8}, "formation_energy_eV": {"reaction": "HF(g) + PH3(g) → PF* + 2 H2(g)", "rev-vdW-DF2": -2.05, "r²SCAN+rVV10": -2.11, "optB88-vdW": -2.07, "RPBE": -1.42, "range": "0.69 eV, 36% of their mean size (0.06 eV without RPBE)", "signs": "agree"}, "in_rev-vdW-DF2": {"bonded": "F to 1 Al; P to 2 Al and 2 Ir", "bonds_to_the_slab_Å": {"F1–Al(s)": [1.79], "P2–Ir(s)": [2.3, 2.3], "P2–Al(s)": [2.72, 2.87]}, "own_bonds_Å": {"F1–P2": 2.13}, "bader_charge_e": -0.57, "bader_charges_e": {"F1": -0.82, "P2": 0.26}, "work_function_eV": {"clean": 5.22, "with_it": 5.39}, "d_band_centre_of_the_bonded_atoms_when_clean_eV": -1.69, "largest_move_of_a_slab_atom_Å": 0.37, "structure_Å": "F1 0.00 0.00 2.07; P2 -1.70 1.21 1.67; Al(s) 0.21 -0.15 0.30; Al(s) -3.54 2.50 -0.11; Ir(s) -2.55 0.02 -0.11; Ir(s) -0.87 2.40 -0.11"}, "run_times": ["a search for a fragment's poses with the learned potential PET-MAD (66 atoms): 150 s on 16 vCPUs (Intel Xeon).", "relaxations with a learned potential, and not DFT (66 atoms): 8 s on one shared H100.", "rev-vdW-DF2 relaxation of a slab, 4 runs (64 to 66 atoms): 18 to 102 s each on 16 vCPUs (AMD EPYC, Intel Xeon).", "rev-vdW-DF2 single point on a slab, with a search for lower electronic states, 3 runs (64 to 66 atoms): 18 to 173 s each on 16 vCPUs (AMD EPYC).", "r²SCAN+rVV10 single point on a slab, with a search for lower electronic states, 2 runs (64 to 66 atoms): 67 to 120 s each on 16 vCPUs (AMD EPYC, Intel Xeon).", "optB88-vdW single point on a slab, with a search for lower electronic states, 2 runs (64 to 66 atoms): 23 to 24 s each on 16 vCPUs (AMD EPYC).", "RPBE single point on a slab, with a search for lower electronic states, 2 runs (64 to 66 atoms): 18 to 62 s each on 16 vCPUs (AMD EPYC, Intel Xeon).", "rev-vdW-DF2 force constants of an adsorbate by finite differences in the DFT code (66 atoms): 217 s on 16 vCPUs (Intel Xeon)."]}